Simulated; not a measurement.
{"formula": "Ce2RhIn8", "space_group": "P4/mmm", "property": "thermal expansion", "method": {"name": "the quasi-harmonic approximation to first order (Grüneisen's relation), by finite displacements in r²SCAN", "program": "The DFT code for the forces and stresses, with our own scripts for the phonons and their sums", "known_error": "In our test of r²SCAN on 24 metals, mostly elements, the mean coefficient near 300 K was typically 10% from the measured one, and nine in ten were within 27%, while along an axis r²SCAN and PBEsol differed by up to 7 × 10⁻⁶/K in seven metals, and by 17 in a layered one."}, "notes": ["The phonons are frozen waves at one special wavevector, in a supercell of 44 atoms, with the crystal pulled and pushed by up to 0.8%.", "The modes and the stiffness are kept as at 0 K, so above 300 K a real crystal's coefficient usually rises further than these do.", "The full quasi-harmonic approximation, which lets the crystal soften as it swells, is no surer than the first order. Here the full approximation takes each frequency as a straight line in the strain. In our test on seven cubic crystals, a fifth to a third of its rise over the first-order value came from that simplification.", "In our test, a finer set of wavevectors typically moved the Grüneisen parameter of a group of modes by under 0.1, but by up to 0.4, and its mean frequency by up to 6%.", "The listed modes are at the volume of 0 K, and their Grüneisen parameters are for pressure from all sides. A single mode's is less sure than a group's, above all at a low frequency.", "In a metal the axes are much less sure than their mean.", "Left out are defects, melting and other changes of phase, and any anharmonicity beyond the modes' shift with strain.", "The spins are held in their order of 0 K at every temperature, so the change of volume as that order is lost, as in Invar, is left out too, as is their heat capacity.", "Heat's excitation of an ion's low-lying d or f levels isn't calculated, so where such levels are unequally filled the axes can be far off.", "In our test of r²SCAN on magnetic metals, the mean coefficient was 1% too high for Fe, 18% too high for Co, 19% too low for Ni (against values from memory), and 2.4 times the measured one for Cr, which is near its Néel point.", "A mean coefficient is over the directions, and at one temperature unless a range is named. The bulk moduli are Reuss's bound. Those at 0 and 300 K are the static lattice's at those temperatures' volumes, so they have only the softening that comes from swelling. The modes are grouped by frequency, and their Grüneisen parameters are weighted by heat capacity. Those, the thermal pressures and any compliances are at the volume of 0 K with zero-point motion, and the mean coefficient is the thermal pressure over three times the modulus there.", "Wavevectors q are in the reciprocal axes of the conventional cell.", "The remaining notes are on the crystal's structure and ground state.", "r²SCAN leaves the 4f electron of trivalent Ce at the Fermi level, which can make an insulator a metal. A partly filled 4f shell has several states in r²SCAN, and a calculation can end in one that is up to 0.1 eV per atom above the lowest.", "r²SCAN can give a metal moments that are too large, or that the real one lacks, and can choose the wrong order."], "caution": "Some of these results are doubtful; see the notes after them.", "values": {"mean_linear_expansion_at_300_K_1e-6_per_K": 14.1, "expansion_by_axis_at_300_K_1e-6_per_K": {"a": 13.8, "b": 13.8, "c": 14.5}, "thermal_pressure_by_axis_at_300_K_MPa_per_K": {"a": 2.8, "b": 2.8, "c": 2.8}, "compliances_at_0_K_per_TPa": {"S11 + S12": 7.71, "S13": -2.66, "S33": 10.5}, "mean_linear_expansion_by_temperature_1e-6_per_K": {"100 K": 11.6, "200 K": 13.6, "300 K": 14.1, "400 K": 14.2, "500 K": 14.3, "700 K": 14.3, "1000 K": 14.4, "1300 K": null}, "mean_linear_expansion_from_300_to_1000_K_1e-6_per_K": 14.3, "fully_quasi_harmonic_expansion_at_300_K_1e-6_per_K": 15.4, "mean_gruneisen_parameter_at_300_K": 1.65, "mean_frequency_by_third_of_the_modes_cm-1": {"lowest": 66, "middle": 101, "highest": 150}, "gruneisen_parameter_by_third_of_the_modes": {"lowest": 1.5, "middle": 1.7, "highest": 1.8}, "part_of_mean_expansion_by_third_of_the_modes_1e-6_per_K": {"lowest": 4.3, "middle": 4.8, "highest": 5.0}, "thermal_pressure_at_300_K_MPa_per_K": 2.8, "zero_point_swelling_percent_of_volume": 0.34, "volume_at_300_K_Å3_per_atom": 24.82, "density_at_300_K_g_per_cm3": 7.92, "static_bulk_modulus_GPa": 66, "bulk_modulus_at_0_K_GPa": 65, "bulk_modulus_at_300_K_GPa": 62, "heat_capacity_at_constant_pressure_at_300_K_J_per_K_mol_atoms": 25.3, "specific_heat_at_300_K_J_per_g_K": 0.213, "electrons_part_of_heat_capacity_J_per_K_mol_atoms": 0.4, "calculated_wavevectors": [{"at": "q = (1/4, 1/4, 1/2)", "modes_as_cm-1_and_gruneisen_parameter": [[47, -0.3], [51, 0.8], [55, 1.2], [55, -0.3], [57, 1.6], [67, 2.4], [75, 2.0], [78, 2.0], [79, 2.0], [81, 2.0], [84, 3.2], [90, 1.8], [92, 1.5], [94, 1.9], [96, 1.9], [97, 2.2], [99, 2.0], [102, 1.8], [103, 0.8], [111, 1.3], [112, 1.5], [119, 1.9], [120, 2.0], [130, 1.3], [131, 1.9], [137, 1.9], [142, 2.2], [148, 1.9], [156, 1.7], [163, 1.3], [167, 1.9], [173, 2.03], [181, 1.96]]}]}, "measured": ["The measured bulk modulus is 71.4 GPa, at 295 K, by high-pressure x-ray diffraction, on a powder (Kumar et al., arXiv:cond-mat/0405043, 2004).", "Measured: bulk modulus 71.4 GPa (tetragonal Ho2CoGa8 type, powder, 295 K, high-pressure x-ray diffraction).", "Measured: volume 24.25 Å³/atom (298 K, diffraction)."], "structure": {"cell": {"a": 4.695, "c": 12.225}, "sites": [["Ce", "2g", 0, 0, 0.3073], ["Rh", "1a", 0, 0, 0], ["In", "2e", 0, 0.5, 0.5], ["In", "2h", 0.5, 0.5, 0.3059], ["In", "4i", 0, 0.5, 0.1201]], "relaxed_in": "r²SCAN", "starting_structure": "a measured one from the Crystallography Open Database"}, "ground_state": {"method": "r²SCAN", "program": "dft", "energy_above_hull_meV_per_atom": 0, "magnetic_order": "antiferromagnetic"}, "notes_on_the_results": {"notes": ["The wavevectors were chosen by the learned potential PET-OMat, which gives 17.5 × 10⁻⁶/K for the mean coefficient at 300 K, on a structure that the potential relaxed and DFT didn't. In our tests such a set typically missed a denser one's mean coefficient by 1%, and one time in ten by 4%, and an axis by three times as much.", "By 1300 K its length along an axis has changed by over 1.7%, beyond which this first-order theory isn't trusted. At face value, and if the crystal stays solid, its mean coefficient is 14.4 × 10⁻⁶/K at 1300 K, which isn't counted as a result.", "Modes with a negative Grüneisen parameter cancel under 1% of what the rest adds to the mean coefficient.", "In DFT the crystal has no imaginary mode at the wavevectors that were calculated for these numbers, near the volume that zero-point motion gives it. The electrons are smeared by 0.25 eV, which can hide an instability that comes from states near the Fermi level. The crystal is stable throughout the zone in the learned potential PET-OMat, on a structure that the potential relaxed and DFT didn't.", "Ce keeps one valence at every temperature here, though in some real metals that changes, and the volume with it. Where Ce's does, it adds to the expansion.", "A separate calculation of its harmonic spectrum, by frozen waves, found no imaginary mode at its own wavevectors."]}, "run_times": {"this_property": ["The learned potential PET-OMat, relaxation, and quasi-harmonic phonons in supercells (11-atom unit cell): 61 s on 4 vCPUs (Intel Xeon).", "r²SCAN single point, 36 runs (spin-polarised): from 46 s (22 atoms, 128 k-points) to 67 min (44 atoms, 36 k-points) on 16 vCPUs, summing to 12 h.", "r²SCAN single point, with its SCF unconverged, 14 runs (44 atoms, 36 k-points, spin-polarised): 28 to 60 min each on 16 vCPUs, summing to 9.9 h.", "Together these used 351 vCPU-hours."]}}